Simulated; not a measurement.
{"formula": "Y2NiIr4Ge3", "space_group": "P-4m2", "property": "electric field gradients and quadrupole couplings", "method": {"name": "r²SCAN", "program": "our DFT code", "known_error": "These runs use our DFT code's usual PAW data, as the ground state did."}, "notes": ["The gradients are for atoms at rest. Vzz is the tensor's principal value of largest size. A coupling is the size of eQVzz/h, for the isotope's tabulated quadrupole moment Q (Stone, IAEA, INDC(NDS)-0833, 2021). A site's number counts its element's sites in the structure's order.", "Spin–orbit coupling is left out, which can move the gradients at and beside Ir. In our tests it moved some heavy elements' by next to nothing, and Bi's in Bi₂Se₃ by over half.", "The gradients are those of the magnetic state, whose order, uneven filling of the orbitals or slight distortion can give a site a gradient or an asymmetry that the structure's symmetry forbids. Where it makes a site's atoms differ, the largest is given. An NQR line leaves out the hyperfine field of that order, which would split it."], "caution": "Some of these results are doubtful; see the notes after them.", "structure": {"cell": {"a": 4.117, "c": 10.207}, "sites": [["Y", "2g", 0, 0.5, 0.2472], ["Ni", "1a", 0, 0, 0], ["Ir", "1c", 0.5, 0.5, 0.5], ["Ir", "1d", 0, 0, 0.5], ["Ir", "2g", 0, 0.5, 0.8681], ["Ge", "1b", 0.5, 0.5, 0], ["Ge", "2g", 0, 0.5, 0.633]], "relaxed_in": "r²SCAN", "starting_structure": "a calculated one from the Alexandria database"}, "values": {"sites": {"Y": {"Vzz_1e21_V_per_m2": 2.21, "asymmetry": 0.89}, "Ni": {"Vzz_1e21_V_per_m2": -1.35, "asymmetry": 0.0, "isotope": "61Ni", "quadrupole_coupling_size_MHz": 5.27, "highest_NQR_line_MHz": 2.64}, "Ir1": {"Vzz_1e21_V_per_m2": 15.3, "asymmetry": 0.0, "Vzz_axis": "along c", "isotope": "191Ir", "quadrupole_coupling_size_MHz": 301, "highest_NQR_line_MHz": 150}, "Ir2": {"Vzz_1e21_V_per_m2": 16.3, "asymmetry": 0.0, "Vzz_axis": "along c", "isotope": "191Ir", "quadrupole_coupling_size_MHz": 321, "highest_NQR_line_MHz": 161}, "Ir3": {"Vzz_1e21_V_per_m2": -11.4, "asymmetry": 0.55, "Vzz_axis": "along c (towards a neighbouring Ge)", "isotope": "191Ir", "quadrupole_coupling_size_MHz": 224, "highest_NQR_line_MHz": 118}, "Ge1": {"Vzz_1e21_V_per_m2": -2.33, "asymmetry": 0.0, "isotope": "73Ge", "quadrupole_coupling_size_MHz": 11.0, "highest_NQR_line_MHz": 1.84}, "Ge2": {"Vzz_1e21_V_per_m2": -6.25, "asymmetry": 0.07, "isotope": "73Ge", "quadrupole_coupling_size_MHz": 29.6, "highest_NQR_line_MHz": 4.93}}}, "ground_state": {"method": "r²SCAN", "program": "our DFT code", "energy_above_hull_meV_per_atom": 44, "magnetic_order": "ferromagnetic", "kind_of_order_is_decided_in_this_method": false}, "notes_on_the_results": {"notes": ["By Löwdin's projections in our DFT code, Ir1's d orbitals hold 8.11 electrons, and dxy + dx²−y² − (dxz + dyz)/2 − dz² is −0.14, with z along the axis of Vzz; Ir2's d orbitals hold 8.12 electrons, and dxy + dx²−y² − (dxz + dyz)/2 − dz² is −0.17, with z along the axis of Vzz; Ir3's d orbitals hold 8.18 electrons, and dxy + dx²−y² − (dxz + dyz)/2 − dz² is +0.05, with z along the axis of Vzz. These counts move charge from anions to cations, so they compare only between sites with like neighbours, and to about 0.03 electron. A positive imbalance makes Vzz more positive, but uneven p orbitals, which aren't counted, often outweigh it.", "The gradient at Ir1, Ir2 and Ir3 is less sure than the known error says.", "The gradient at Ni is less sure than the known error says. In our repeats of gradients over 0.3 × 10²¹ V/m² that passed our other checks, our DFT code's and VASP's sizes differed by over a quarter at 17 of 48 sites of Ni, against 4% of the sites of most other elements.", "At Y, Ni, Ge1 and Ge2, a coarser mesh of k-points may change the gradient by up to a quarter, or by 0.04 × 10²¹ V/m² where it is small.", "Where the asymmetry is near 1, Vzz's sign and axis say little.", "The remaining notes are on the crystal's structure and ground state.", "The magnetic order is undecided, since the lowest states are too close to rank with confidence. DFT often gives a metal weak moments that the real one lacks, so this one's may not be real."]}, "run_times": {"this_property": ["Our DFT code, r²SCAN single point with electric field gradients (10 atoms, 2,250 k-points, spin-polarised): 2.1 min on 16 vCPUs (Intel Xeon).", "Our DFT code, r²SCAN single point with electric field gradients on a coarser k-mesh as a check (10 atoms, 1,152 k-points, spin-polarised): 6.7 min on 4 vCPUs (Intel Xeon).", "Our DFT code, r²SCAN single point (10 atoms, 576 k-points, spin-polarised): 52 s on 16 vCPUs (AMD EPYC).", "Together these used 74 vCPU-minutes."]}}